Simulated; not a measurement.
{"formula": "CuInMo2O8", "space_group": "C2/c", "property": "Bader charges", "method": {"name": "r²SCAN, with Bader's analysis of the density", "program": "our DFT code", "known_error": "In our tests on over 100 crystals, our DFT code's and VASP's mean charges of an element differed by 0.01 e in the median, and by about 0.3 e at most, in perchlorates, where our DFT code's match a calculation with all the electrons."}, "notes": ["Sites are numbered by element in the order of the structure's list, and are given only where an element's atoms differ by 0.05 e or more.", "A Bader charge is not an oxidation state: in a salt it's usually smaller, and in an alloy it also counts how the atoms share the space.", "Our own script averages the atoms' charges, and gives any maximum of the density on a bond between two like atoms of a non-metal or metalloid to those atoms.", "The remaining notes are on the crystal's structure and ground state.", "r²SCAN puts Cu's and Ag's filled d levels too high, so such a compound's gap is typically 0.8 to 1.5 eV too narrow, and can close."], "structure": {"cell": {"a": 9.552, "b": 11.612, "c": 4.94, "beta": 91.05}, "sites": [["Cu", "4e", 0, 0.1559, 0.25], ["In", "4e", 0, 0.6571, 0.25], ["Mo", "8f", 0.2398, 0.0915, 0.7515], ["O", "8f", 0.1175, 0.1883, 0.5927], ["O", "8f", 0.1299, 0.3152, 0.1018], ["O", "8f", 0.1456, 0.4489, 0.5556], ["O", "8f", 0.1397, 0.0518, 0.0567]], "relaxed_in": "r²SCAN", "starting_structure": "a measured one from the Crystallography Open Database"}, "values": {"mean_charges_e": {"Cu": 1.06, "In": 2.06, "Mo": 2.79, "O": -1.09}, "charges_of_unlike_sites_e": {"O1": -1.05, "O2": -1.05, "O3": -1.18, "O4": -1.07}, "mean_basin_volumes_Å3": {"Cu": 9.8, "In": 11.5, "Mo": 8.9, "O": 12.2}}, "ground_state": {"method": "r²SCAN", "program": "our DFT code", "energy_above_hull_meV_per_atom": 0, "magnetic_order": "none"}, "run_times": {"this_property": ["Our DFT code, r²SCAN single point with Bader charges (24 atoms, 144 k-points): 11 s on 16 vCPUs (AMD EPYC)."]}}